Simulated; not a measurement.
{"formula": "HfPdAu", "space_group": "C2/m", "property": "relaxed structure and formation energy", "method": {"name": "r²SCAN", "program": "our DFT code", "known_error": "On alloys and other crystals with few anions or none in our tests, it missed measured formation enthalpies by 0.05 eV per atom and volumes by 1.5% on average. Its competing phases and elements may have used any of our builds. Put on one zero, their energies agreed within 0.13 meV per atom in nine of ten, but about one magnetic run in fifty ended in another state."}, "notes": ["A learned potential took the relaxation's first steps, and DFT finished it. No distortion of lower symmetry was looked for, except any that an order of spins or orbitals brings, so the crystal may be unstable against one.", "The values with spin–orbit coupling rest on a further run, with no atom moved. All the others leave it out. In our tests on six compounds, our DFT code and VASP differed by 0.01 eV per atom on average in the coupling's effect on the formation energy.", "The hull is built from a list of measured and predicted phases of these elements, in the same method. Most of those were relaxed by a learned potential and then loosely by DFT, which in a few left the potential's cell as it was.", "In our tests the cohesive energies of 22 transition metals missed by 0.4 eV per atom on average, and a compound carries its elements' errors in proportion.", "The states at the Fermi level are averaged over about 0.1 eV.", "A label such as Hf1 counts that element's sites, in the structure's order.", "The formation energy is relative to hcp Hf, fcc Pd (ferromagnetic in r²SCAN, unlike the real metal; the moments lower that metal by about 10 meV per Pd atom) and fcc Au."], "values": {"formation_energy_eV_per_atom": -0.795, "energy_above_hull_meV_per_atom": 12, "cohesive_energy_eV_per_atom": 5.42, "band_gap_eV": 0.0, "states_at_fermi_level_per_eV_per_atom": 0.31, "unenhanced_sommerfeld_coefficient_mJ_per_K2_per_mol_of_atoms": 0.73, "density_g_per_cm3": 15.19, "volume_Å3_per_atom": 17.56, "magnetic_order": "none", "formation_energy_with_spin_orbit_eV_per_atom": -0.815, "band_gap_with_spin_orbit_eV": 0.0, "states_at_fermi_level_with_spin_orbit_per_eV_per_atom": 0.31, "dimensions_of_bonding": 3, "is_polar": false, "nearest_neighbours_Å": {"Hf–Pd": 2.82, "Pd–Au": 2.82}, "neighbours": {"Hf1": "6 Pd (4 at 2.82 and 2 at 2.95 Å), 4 Au at 2.84 Å and 4 Hf (2 at 3.48 and 2 at 3.50 Å)", "Hf2": "4 Pd at 2.84 Å, 6 Au (4 at 2.87 and 2 at 2.89 Å) and 4 Hf (2 at 3.48 and 2 at 3.50 Å)", "Pd": "5 Hf (2 at 2.82, 2 at 2.84 and 1 at 2.95 Å), 3 Au (1 at 2.82 and 2 at 2.87 Å) and 2 Pd at 2.91 Å", "Au": "3 Pd (1 at 2.82 and 2 at 2.87 Å), 5 Hf (2 at 2.84, 2 at 2.87 and 1 at 2.89 Å) and 2 Au at 2.90 Å"}, "lowest_mixture_of_other_formulas": [{"formula": "Hf2PdAu3", "space_group": "P4mm", "share_of_atoms": 0.5, "formation_energy_eV_per_atom": -0.725, "structure_is_from": "OQMD"}, {"formula": "Hf2Pd3Au", "space_group": "P4mm", "share_of_atoms": 0.5, "formation_energy_eV_per_atom": -0.825, "structure_is_from": "OQMD"}], "energy_above_that_mixture_meV_per_atom": -20}, "structure": {"cell": {"a": 9.318, "b": 3.497, "c": 6.957, "beta": 111.69}, "sites": [["Hf", "2a", 0, 0, 0], ["Hf", "2c", 0, 0, 0.5], ["Pd", "4i", 0.3402, 0, 0.1687], ["Au", "4i", 0.3339, 0, 0.6713]], "relaxed_in": "r²SCAN", "before_relaxation": {"source": "a calculated one from the Alexandria database", "space_group": "C2/m", "cell": {"a": 9.401, "b": 3.485, "c": 7.063, "beta": 111.79}, "sites": [["Hf", "2a", 0, 0, 0], ["Hf", "2c", 0, 0, 0.5], ["Pd", "4i", 0.3411, 0, 0.1687], ["Au", "4i", 0.3339, 0, 0.6717]]}}, "notes_on_the_results": {"notes": ["The crystal lies 12 meV per atom above another structure of this formula, one from OQMD in space group I4mm. That structure has a formation energy of −0.807 eV per atom and 17.6 Å³ per atom, and is listed with 3 atoms in its primitive cell. On its own mesh of k-points, that structure's gap is zero in r²SCAN.", "No lower state came from starting with parallel spins."]}, "run_times": {"relaxation_and_ground_state": ["The learned potential PET-MAD, first guess at the structure, which DFT may not use (6 atoms): 10 s on 4 vCPUs (AMD EPYC).", "Our DFT code, r²SCAN single point, 5 runs (6 atoms): from 6 s (288 k-points, light settings) to 17 s (945 k-points) on 4 vCPUs (AMD EPYC), summing to 52 s.", "Our DFT code, r²SCAN relaxation, 2 runs (6 atoms): 15 s (450 k-points, 5 steps) and 27 s (945 k-points, 4 steps) on 16 vCPUs (Intel Xeon).", "Our DFT code, r²SCAN single point with band energies (6 atoms, 480 k-points, bands at 516 k-points): 19 s on 16 vCPUs (Intel Xeon).", "Our DFT code, r²SCAN single point with density of states (6 atoms, 225 k-points, 1,800-point k-mesh for the density of states): 17 s on 16 vCPUs (Intel Xeon).", "Our DFT code, r²SCAN+SOC single point with density of states (6 atoms, 225 k-points, 1,800-point k-mesh for the density of states): 85 s on 16 vCPUs (Intel Xeon).", "Together these used 48 vCPU-minutes."]}}